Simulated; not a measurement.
{"material": "amorphous Si₀.₉Mg₀.₁O₁.₉ on InSb", "family": "amorphous insulators on silicon, germanium and other cubic channels", "design": {"channel": "InSb", "host": "Si", "guest": "Mg", "share": 0.1, "nitrogen": 0}, "what": "one periodic stack of amorphous Si₀.₉Mg₀.₁O₁.₉ and InSb(001), with two interfaces", "formula": "In48Mg7O145Sb40Si63", "method": "A stack is periodic, with two abrupt interfaces on InSb(001), and has no native oxide, interlayer, hydrogen or fixed charge. Both of the channel's faces end in In. The insulator has just enough extra anions to take the electrons of the faces' cut bonds. The insulator was melted and quenched between the faces by the learned potential PET-MAD, with every mass set to 25 u, under restraints that keep the channel whole, its back bonds free of anions, the anions apart and the film unpolarised. Then r²SCAN relaxed it for up to about eight steps at one k-point, with the channel's inner planes held, and lined up the two sides by the potentials at their atoms. The insulator's edges are medians over 6 cells of the glass alone, which PET-MAD quenched and r²SCAN relaxed. They are from PBE0 with 1/ε∞ of exact exchange, in one snapshot of PET-MAD's zero-point and 300 K vibrations. The channel's edges are HSE06's at r²SCAN's lattice, with the valence edge raised as spin–orbit coupling raises r²SCAN's. The code is our DFT code, but for the channel's lattice and spin–orbit shift and the glass's ε∞, which are VASP's.", "check_against_measurements": {"summary": "This method failed its check, against internal photoemission from one group on 12 channels and photoemission from seven groups on silicon. Between channels, a change in the insulator's conduction edge over the channel's valence edge was 0.68 eV off (root mean square), where 0.5 was allowed and predicting no change gives 0.70. A change of insulator was 0.69 eV off for electrons, against 0.64, and 0.87 for holes, against 0.92. Without silica, both were about twice as far off as predicting no change. Against internal photoemission, the conduction edges of insulators other than silica lay 0.5 eV too low on silicon, on average, and 0.5 eV too high on germanium. Barriers for holes were 0.7 eV too high on average, and Al₂O₃'s and HfO₂'s on silicon 0.9 to 2.3 eV too high. Nine of the alloy channels weren't compared, SiGe among them. The channel's gap, which the barrier for electrons subtracts, is unchecked, as are the density, the permittivity and the bonds.", "properties": {}}, "caveats": ["The potential feels no long-range field, and it sets where the ions near the interface end up, and so the interface's dipole. Melting eight pairs again in r²SCAN moved their mean barriers by up to 0.7 eV, and the standard errors leave that out.", "A stack has a gap if r²SCAN gives it over 0.3 eV at its one k-point. The others are averaged in, and the mean is unsound if they are the majority.", "By our own rule, a cell is partly crystallised if its cations' strongest Bragg peak is over half a perfect crystal's. Glassy ones have 0.15 to 0.4 of it, and some lie between.", "The hybrid's gaps of these glasses can miss those of real films by about 2 eV either way. Silica's is 9.9 eV against a measured 8.9 (Afanas'ev and Stesmans, 2000)."], "caution": "Some of these results are doubtful; see the notes after them.", "this_stack": {"electron_barrier_ev": 4.773, "hole_barrier_ev": 4.081, "r2scan_gap_at_one_k_point_ev": 0.133}, "mean_of_all_stacks": {"electron_barrier_ev": 4.613, "hole_barrier_ev": 4.239, "percent_with_a_gap": 90.0}, "partly_crystallised": false, "strongest_bragg_peak_of_the_cations": 0.156, "mean_atom_of_the_channel_faces": {"bonds_to_insulator_anions": 2.25, "bonds_to_insulator_cations": 0.25, "bonds_along_the_face": 0.125, "share_with_under_four_bonds": 0.062}, "largest_force_left_ev_angstrom": 0.185, "quench_ps": 13.8, "structure_from_learned_potential": {"lattice_angstrom": [[13.113, 0.0, 0.0], [0.0, 13.113, 0.0], [0.0, 0.0, 35.479]], "sites_fractional": [["In", 0.0042, 0.9924, 0.4518], ["In", 0.2631, 0.3795, 0.4783], ["In", 0.9788, 0.4442, 0.4666], ["In", 0.3037, 0.7706, 0.4761], ["In", 0.4824, 0.0022, 0.434], ["In", 0.7436, 0.2501, 0.4678], ["In", 0.4598, 0.4781, 0.4585], ["In", 0.7652, 0.7531, 0.4549], ["Sb", 0.1281, 0.3672, 0.4138], ["Sb", 0.3509, 0.1542, 0.4138], ["Sb", 0.1455, 0.8637, 0.417], ["Sb", 0.3753, 0.6389, 0.4154], ["Sb", 0.6221, 0.3753, 0.4191], ["Sb", 0.878, 0.1381, 0.4151], ["Sb", 0.6377, 0.8765, 0.4076], ["Sb", 0.8902, 0.6121, 0.417], ["In", 0.0017, 0.2489, 0.3678], ["In", 0.2509, 0.0026, 0.3705], ["In", 0.0079, 0.752, 0.3716], ["In", 0.2481, 0.5065, 0.3708], ["In", 0.5005, 0.2492, 0.37], ["In", 0.7614, 0.0124, 0.3686], ["In", 0.5038, 0.7516, 0.3679], ["In", 0.7511, 0.5028, 0.3719], ["Sb", 0.125, 0.125, 0.3234], ["Sb", 0.375, 0.375, 0.3234], ["Sb", 0.125, 0.625, 0.3234], ["Sb", 0.375, 0.875, 0.3234], ["Sb", 0.625, 0.125, 0.3234], ["Sb", 0.875, 0.375, 0.3234], ["Sb", 0.625, 0.625, 0.3234], ["Sb", 0.875, 0.875, 0.3234], ["In", 0.0, 0.0, 0.2772], ["In", 0.25, 0.25, 0.2772], ["In", 0.0, 0.5, 0.2772], ["In", 0.25, 0.75, 0.2772], ["In", 0.5, 0.0, 0.2772], ["In", 0.75, 0.25, 0.2772], ["In", 0.5, 0.5, 0.2772], ["In", 0.75, 0.75, 0.2772], ["Sb", 0.125, 0.375, 0.231], ["Sb", 0.375, 0.125, 0.231], ["Sb", 0.125, 0.875, 0.231], ["Sb", 0.375, 0.625, 0.231], ["Sb", 0.625, 0.375, 0.231], ["Sb", 0.875, 0.125, 0.231], ["Sb", 0.625, 0.875, 0.231], ["Sb", 0.875, 0.625, 0.231], ["In", 0.0, 0.25, 0.1848], ["In", 0.25, 0.0, 0.1848], ["In", 0.0, 0.75, 0.1848], ["In", 0.25, 0.5, 0.1848], ["In", 0.5, 0.25, 0.1848], ["In", 0.75, 0.0, 0.1848], ["In", 0.5, 0.75, 0.1848], ["In", 0.75, 0.5, 0.1848], ["Sb", 0.125, 0.125, 0.1386], ["Sb", 0.375, 0.375, 0.1386], ["Sb", 0.125, 0.625, 0.1386], ["Sb", 0.375, 0.875, 0.1386], ["Sb", 0.625, 0.125, 0.1386], ["Sb", 0.875, 0.375, 0.1386], ["Sb", 0.625, 0.625, 0.1386], ["Sb", 0.875, 0.875, 0.1386], ["In", 0.0017, 0.0041, 0.0922], ["In", 0.2456, 0.2556, 0.0912], ["In", 0.0026, 0.5008, 0.091], ["In", 0.2558, 0.7411, 0.0934], ["In", 0.4977, 0.0059, 0.0933], ["In", 0.746, 0.254, 0.0919], ["In", 0.4986, 0.5042, 0.0913], ["In", 0.7408, 0.7579, 0.0943], ["Sb", 0.1362, 0.3872, 0.0378], ["Sb", 0.3799, 0.1339, 0.0474], ["Sb", 0.1261, 0.8664, 0.051], ["Sb", 0.398, 0.6556, 0.0429], ["Sb", 0.6034, 0.3593, 0.0477], ["Sb", 0.8926, 0.1474, 0.0467], ["Sb", 0.6323, 0.895, 0.0451], ["Sb", 0.86, 0.6253, 0.0536], ["In", 0.9734, 0.299, 0.9914], ["In", 0.2611, 0.9896, 0.0097], ["In", 0.9741, 0.7648, 0.0107], ["In", 0.3074, 0.4968, 0.0026], ["In", 0.5212, 0.208, 0.9901], ["In", 0.7936, 0.9942, 0.0055], ["In", 0.5011, 0.8129, 0.9895], ["In", 0.7279, 0.4973, 0.0109], ["O", 0.3728, 0.9187, 0.9723], ["Mg", 0.7853, 0.1591, 0.664], ["O", 0.7787, 0.0252, 0.6965], ["O", 0.5342, 0.0248, 0.6046], ["O", 0.2878, 0.1807, 0.8831], ["Si", 0.0606, 0.3821, 0.7183], ["O", 0.0523, 0.2482, 0.5231], ["O", 0.8355, 0.7423, 0.5126], ["Si", 0.8556, 0.4214, 0.9401], ["O", 0.3061, 0.5174, 0.7688], ["O", 0.1836, 0.2097, 0.9454], ["Si", 0.4478, 0.3062, 0.6495], ["O", 0.1974, 0.6577, 0.7383], ["O", 0.5332, 0.0497, 0.498], ["Si", 0.9284, 0.2481, 0.5275], ["Si", 0.8832, 0.6523, 0.9435], ["O", 0.5711, 0.7263, 0.9511], ["Si", 0.8984, 0.9861, 0.7041], ["Si", 0.1186, 0.7781, 0.5319], ["O", 0.8444, 0.138, 0.89], ["Si", 0.7369, 0.0157, 0.8055], ["O", 0.374, 0.4743, 0.5518], ["O", 0.4681, 0.0845, 0.7627], ["O", 0.8783, 0.8921, 0.4677], ["O", 0.5406, 0.942, 0.9421], ["O", 0.7145, 0.5507, 0.5186], ["O", 0.8247, 0.7012, 0.6936], ["O", 0.0169, 0.3588, 0.8171], ["Si", 0.1334, 0.1575, 0.5167], ["O", 0.1329, 0.4629, 0.4977], ["O", 0.5399, 0.3289, 0.9444], ["Si", 0.4332, 0.3725, 0.5667], ["O", 0.0261, 0.9509, 0.6014], ["Mg", 0.1603, 0.874, 0.8041], ["O", 0.9534, 0.7729, 0.627], ["O", 0.8719, 0.5383, 0.9269], ["Si", 0.9605, 0.0572, 0.7814], ["Si", 0.3575, 0.0826, 0.7405], ["O", 0.3593, 0.1586, 0.706], ["O", 0.2119, 0.4564, 0.6282], ["O", 0.8794, 0.8695, 0.9786], ["Si", 0.1248, 0.1001, 0.944], ["O", 0.1448, 0.2079, 0.8088], ["O", 0.9112, 0.4392, 0.8664], ["Si", 0.0952, 0.4743, 0.6131], ["O", 0.8239, 0.0778, 0.9596], ["O", 0.3075, 0.963, 0.6346], ["O", 0.853, 0.7019, 0.765], ["O", 0.4219, 0.4873, 0.8254], ["O", 0.9096, 0.953, 0.9107], ["Mg", 0.6786, 0.3906, 0.7965], ["Si", 0.6252, 0.6219, 0.5053], ["O", 0.3089, 0.8052, 0.6825], ["O", 0.7833, 0.6297, 0.8324], ["Si", 0.2434, 0.2713, 0.9108], ["O", 0.802, 0.4581, 0.6496], ["O", 0.6559, 0.1424, 0.6463], ["O", 0.5018, 0.8221, 0.6163], ["Si", 0.4368, 0.9799, 0.5147], ["O", 0.5756, 0.8724, 0.8768], ["O", 0.7087, 0.0605, 0.5423], ["O", 0.6385, 0.5378, 0.9662], ["Si", 0.8485, 0.3662, 0.674], ["O", 0.7131, 0.3854, 0.5859], ["Si", 0.0523, 0.8304, 0.6135], ["O", 0.6833, 0.6383, 0.8998], ["O", 0.7064, 0.2727, 0.5229], ["Si", 0.41, 0.5589, 0.7892], ["Si", 0.6445, 0.3117, 0.5582], ["O", 0.8132, 0.3519, 0.8065], ["Si", 0.6608, 0.6443, 0.9452], ["O", 0.0533, 0.2879, 0.7475], ["O", 0.331, 0.6368, 0.5082], ["O", 0.9557, 0.1735, 0.7948], ["Si", 0.6047, 0.8438, 0.5373], ["Si", 0.8168, 0.601, 0.7895], ["O", 0.6561, 0.8774, 0.5766], ["Si", 0.899, 0.8483, 0.5102], ["O", 0.4002, 0.674, 0.8045], ["O", 0.2653, 0.0882, 0.7711], ["Si", 0.6164, 0.5449, 0.7392], ["Mg", 0.912, 0.6358, 0.6348], ["Si", 0.2699, 0.0595, 0.8835], ["O", 0.4422, 0.6612, 0.5715], ["Mg", 0.3636, 0.0703, 0.6626], ["O", 0.6739, 0.0491, 0.7683], ["O", 0.6106, 0.2074, 0.7312], ["O", 0.6922, 0.9075, 0.8195], ["O", 0.1744, 0.0307, 0.9106], ["O", 0.9423, 0.0268, 0.6636], ["Si", 0.115, 0.7453, 0.7476], ["Si", 0.5945, 0.839, 0.8334], ["Si", 0.7403, 0.4885, 0.6094], ["O", 0.9611, 0.5314, 0.5179], ["O", 0.3372, 0.3331, 0.6657], ["O", 0.2708, 0.5025, 0.6973], ["O", 0.2451, 0.2156, 0.5004], ["Si", 0.903, 0.4203, 0.8222], ["O", 0.6692, 0.2129, 0.9697], ["O", 0.651, 0.7024, 0.6601], ["Si", 0.8286, 0.0457, 0.5522], ["O", 0.1677, 0.3478, 0.8916], ["O", 0.2298, 0.0337, 0.8407], ["O", 0.409, 0.4833, 0.9607], ["O", 0.3898, 0.9241, 0.4773], ["Si", 0.8964, 0.0726, 0.9239], ["Si", 0.568, 0.141, 0.6165], ["O", 0.8916, 0.752, 0.9152], ["O", 0.8991, 0.8714, 0.7188], ["Si", 0.7011, 0.7296, 0.7004], ["O", 0.4674, 0.6384, 0.6429], ["O", 0.3709, 0.0687, 0.5349], ["O", 0.7732, 0.677, 0.9644], ["O", 0.1853, 0.8513, 0.7393], ["O", 0.2951, 0.8459, 0.8153], ["Si", 0.0834, 0.5441, 0.5277], ["Si", 0.5202, 0.4403, 0.8466], ["O", 0.6173, 0.5215, 0.8446], ["O", 0.017, 0.1545, 0.6125], ["O", 0.4871, 0.8896, 0.5396], ["Si", 0.6729, 0.9547, 0.6904], ["O", 0.0936, 0.0668, 0.4921], ["O", 0.1023, 0.7784, 0.5764], ["O", 0.9548, 0.3461, 0.9342], ["O", 0.7294, 0.8706, 0.9289], ["O", 0.5402, 0.3704, 0.5442], ["Si", 0.4298, 0.7213, 0.6115], ["O", 0.8521, 0.0601, 0.5974], ["O", 0.8859, 0.2713, 0.6452], ["O", 0.1106, 0.4785, 0.7402], ["Si", 0.5803, 0.6001, 0.655], ["O", 0.9824, 0.6564, 0.97], ["O", 0.8191, 0.5721, 0.5928], ["Si", 0.3041, 0.855, 0.7234], ["Si", 0.2417, 0.4109, 0.6691], ["O", 0.457, 0.1843, 0.6355], ["Si", 0.658, 0.0308, 0.5019], ["Si", 0.4409, 0.3987, 0.9299], ["O", 0.7048, 0.0906, 0.4672], ["Si", 0.6291, 0.3141, 0.7097], ["O", 0.9049, 0.2853, 0.5703], ["O", 0.4806, 0.4384, 0.8902], ["Si", 0.3056, 0.172, 0.54], ["O", 0.6149, 0.7193, 0.8349], ["O", 0.6463, 0.6699, 0.7335], ["O", 0.5957, 0.2151, 0.5817], ["O", 0.3148, 0.7624, 0.6134], ["O", 0.0506, 0.3563, 0.6115], ["O", 0.5093, 0.5483, 0.7622], ["O", 0.0208, 0.8351, 0.5126], ["O", 0.6306, 0.537, 0.6202], ["O", 0.4961, 0.8563, 0.8076], ["O", 0.5779, 0.0188, 0.7065], ["O", 0.8905, 0.3159, 0.4914], ["Si", 0.9641, 0.0432, 0.6185], ["Si", 0.5797, 0.0931, 0.7439], ["Si", 0.675, 0.6264, 0.8547], ["O", 0.6688, 0.0385, 0.8987], ["O", 0.6613, 0.2317, 0.8928], ["O", 0.2191, 0.8334, 0.5171], ["O", 0.7201, 0.537, 0.7703], ["O", 0.3686, 0.9971, 0.9002], ["Si", 0.5842, 0.9117, 0.6116], ["O", 0.7204, 0.1103, 0.834], ["O", 0.074, 0.7671, 0.7887], ["Mg", 0.0283, 0.371, 0.8847], ["O", 0.0193, 0.7196, 0.7191], ["O", 0.4358, 0.1121, 0.9559], ["Si", 0.2688, 0.85, 0.6421], ["Si", 0.9693, 0.2685, 0.6089], ["O", 0.8894, 0.1296, 0.5263], ["O", 0.8653, 0.9329, 0.5411], ["O", 0.6306, 0.4046, 0.7401], ["Si", 0.632, 0.9277, 0.9108], ["O", 0.0794, 0.0178, 0.7946], ["O", 0.8551, 0.4172, 0.9873], ["O", 0.3391, 0.9737, 0.7184], ["O", 0.3852, 0.8014, 0.7503], ["O", 0.1452, 0.8394, 0.6433], ["Si", 0.4269, 0.9984, 0.9413], ["Si", 0.659, 0.2877, 0.9337], ["Si", 0.0421, 0.2619, 0.7918], ["O", 0.5878, 0.5321, 0.6926], ["O", 0.3448, 0.322, 0.9288], ["O", 0.86, 0.9992, 0.797], ["Si", 0.9019, 0.7474, 0.7264], ["O", 0.0237, 0.5438, 0.6375], ["O", 0.3655, 0.2695, 0.5564], ["O", 0.133, 0.0436, 0.9836], ["Si", 0.8532, 0.8596, 0.9327], ["O", 0.6926, 0.8491, 0.7119], ["Si", 0.2213, 0.5383, 0.7371], ["O", 0.6593, 0.9244, 0.6471], ["O", 0.5118, 0.5619, 0.5097], ["O", 0.5648, 0.3439, 0.826], ["O", 0.5456, 0.3279, 0.6762], ["O", 0.0067, 0.124, 0.933], ["O", 0.9114, 0.5229, 0.7946], ["Si", 0.4094, 0.5891, 0.5371], ["Mg", 0.8382, 0.6026, 0.5384], ["O", 0.6617, 0.9037, 0.5022], ["Si", 0.7241, 0.1335, 0.8785], ["O", 0.1407, 0.3513, 0.6853], ["O", 0.1155, 0.6596, 0.5175], ["Si", 0.3908, 0.7949, 0.7964], ["O", 0.9431, 0.3958, 0.7008], ["O", 0.7513, 0.3017, 0.6927], ["O", 0.456, 0.3742, 0.6112], ["O", 0.1955, 0.1357, 0.5569], ["O", 0.9557, 0.0535, 0.7355], ["Si", 0.1834, 0.0927, 0.8043], ["O", 0.6093, 0.7242, 0.5316], ["O", 0.6342, 0.6614, 0.4625], ["O", 0.7451, 0.3754, 0.9286], ["O", 0.1102, 0.5145, 0.5702]]}, "structure_after_r2scan": {"lattice_angstrom": [[13.113, 0.0, 0.0], [0.0, 13.113, 0.0], [0.0, 0.0, 35.479]], "sites_fractional": [["In", 0.9979, 0.9791, 0.4544], ["In", 0.2614, 0.3708, 0.4816], ["In", 0.9743, 0.4234, 0.4717], ["In", 0.3032, 0.754, 0.4785], ["In", 0.4831, 0.9917, 0.4375], ["In", 0.7405, 0.2317, 0.4712], ["In", 0.4569, 0.4649, 0.4593], ["In", 0.7584, 0.7398, 0.4578], ["Sb", 0.1235, 0.3606, 0.415], ["Sb", 0.3511, 0.144, 0.4164], ["Sb", 0.142, 0.8564, 0.4179], ["Sb", 0.374, 0.6306, 0.4165], ["Sb", 0.6216, 0.3632, 0.421], ["Sb", 0.8772, 0.1287, 0.4168], ["Sb", 0.6367, 0.8681, 0.409], ["Sb", 0.8889, 0.6022, 0.4187], ["In", 0.9966, 0.2438, 0.3682], ["In", 0.2466, 0.9982, 0.3714], ["In", 0.0031, 0.7456, 0.3727], ["In", 0.244, 0.5015, 0.3717], ["In", 0.4959, 0.2435, 0.3711], ["In", 0.7575, 0.0081, 0.3693], ["In", 0.4995, 0.7469, 0.3685], ["In", 0.7466, 0.4969, 0.3735], ["Sb", 0.125, 0.125, 0.3234], ["Sb", 0.375, 0.375, 0.3234], ["Sb", 0.125, 0.625, 0.3234], ["Sb", 0.375, 0.875, 0.3234], ["Sb", 0.625, 0.125, 0.3234], ["Sb", 0.875, 0.375, 0.3234], ["Sb", 0.625, 0.625, 0.3234], ["Sb", 0.875, 0.875, 0.3234], ["In", 0.0, 0.0, 0.2772], ["In", 0.25, 0.25, 0.2772], ["In", 0.0, 0.5, 0.2772], ["In", 0.25, 0.75, 0.2772], ["In", 0.5, 0.0, 0.2772], ["In", 0.75, 0.25, 0.2772], ["In", 0.5, 0.5, 0.2772], ["In", 0.75, 0.75, 0.2772], ["Sb", 0.125, 0.375, 0.231], ["Sb", 0.375, 0.125, 0.231], ["Sb", 0.125, 0.875, 0.231], ["Sb", 0.375, 0.625, 0.231], ["Sb", 0.625, 0.375, 0.231], ["Sb", 0.875, 0.125, 0.231], ["Sb", 0.625, 0.875, 0.231], ["Sb", 0.875, 0.625, 0.231], ["In", 0.0, 0.25, 0.1848], ["In", 0.25, 0.0, 0.1848], ["In", 0.0, 0.75, 0.1848], ["In", 0.25, 0.5, 0.1848], ["In", 0.5, 0.25, 0.1848], ["In", 0.75, 0.0, 0.1848], ["In", 0.5, 0.75, 0.1848], ["In", 0.75, 0.5, 0.1848], ["Sb", 0.125, 0.125, 0.1386], ["Sb", 0.375, 0.375, 0.1386], ["Sb", 0.125, 0.625, 0.1386], ["Sb", 0.375, 0.875, 0.1386], ["Sb", 0.625, 0.125, 0.1386], ["Sb", 0.875, 0.375, 0.1386], ["Sb", 0.625, 0.625, 0.1386], ["Sb", 0.875, 0.875, 0.1386], ["In", 0.0041, 0.0015, 0.0919], ["In", 0.2449, 0.2546, 0.0906], ["In", 0.0024, 0.5003, 0.091], ["In", 0.2537, 0.7438, 0.0931], ["In", 0.4984, 0.0048, 0.0921], ["In", 0.7439, 0.2549, 0.0926], ["In", 0.5016, 0.5012, 0.0904], ["In", 0.7389, 0.7594, 0.0933], ["Sb", 0.1251, 0.3789, 0.0381], ["Sb", 0.3736, 0.1281, 0.0458], ["Sb", 0.1199, 0.8606, 0.0483], ["Sb", 0.3928, 0.6501, 0.0428], ["Sb", 0.604, 0.355, 0.0453], ["Sb", 0.8909, 0.1486, 0.0484], ["Sb", 0.6321, 0.895, 0.0424], ["Sb", 0.8497, 0.6144, 0.0537], ["In", 0.9548, 0.2975, 0.9916], ["In", 0.2489, 0.9881, 0.0068], ["In", 0.9628, 0.7537, 0.0115], ["In", 0.2962, 0.4873, 0.006], ["In", 0.5194, 0.1992, 0.99], ["In", 0.7966, 0.0012, 0.0028], ["In", 0.4917, 0.8023, 0.9913], ["In", 0.7304, 0.4859, 0.0044], ["O", 0.3672, 0.9126, 0.9724], ["Mg", 0.7716, 0.1406, 0.6701], ["O", 0.7713, 0.0011, 0.6994], ["O", 0.5289, 0.004, 0.6071], ["O", 0.2922, 0.167, 0.8831], ["Si", 0.0482, 0.365, 0.7231], ["O", 0.0472, 0.2305, 0.5281], ["O", 0.8307, 0.7243, 0.5148], ["Si", 0.8579, 0.4102, 0.9272], ["O", 0.2949, 0.5012, 0.7733], ["O", 0.1854, 0.2072, 0.9437], ["Si", 0.4365, 0.2846, 0.6522], ["O", 0.192, 0.6387, 0.7384], ["O", 0.5313, 0.032, 0.5009], ["Si", 0.9234, 0.2271, 0.532], ["Si", 0.8792, 0.6425, 0.9423], ["O", 0.5683, 0.7244, 0.9518], ["Si", 0.8904, 0.9587, 0.7069], ["Si", 0.1153, 0.7571, 0.5345], ["O", 0.8433, 0.1286, 0.8868], ["Si", 0.7251, 0.9922, 0.806], ["O", 0.3683, 0.4553, 0.5543], ["O", 0.4559, 0.0608, 0.7647], ["O", 0.8754, 0.8771, 0.4708], ["O", 0.5399, 0.9365, 0.9446], ["O", 0.7082, 0.5322, 0.5209], ["O", 0.8145, 0.6799, 0.6959], ["O", 0.9881, 0.3252, 0.827], ["Si", 0.1294, 0.1422, 0.5194], ["O", 0.1262, 0.441, 0.503], ["O", 0.5375, 0.3131, 0.9427], ["Si", 0.4267, 0.3536, 0.5698], ["O", 0.0254, 0.9329, 0.6038], ["Mg", 0.1372, 0.8492, 0.8068], ["O", 0.9472, 0.7562, 0.6283], ["O", 0.8734, 0.5343, 0.9216], ["Si", 0.9486, 0.0327, 0.7836], ["Si", 0.344, 0.067, 0.7435], ["O", 0.3483, 0.1447, 0.7097], ["O", 0.1968, 0.4368, 0.634], ["O", 0.8784, 0.8667, 0.9791], ["Si", 0.1261, 0.0987, 0.9429], ["O", 0.1258, 0.1854, 0.8137], ["O", 0.8852, 0.3978, 0.8774], ["Si", 0.081, 0.4546, 0.6184], ["O", 0.8523, 0.0881, 0.96], ["O", 0.2984, 0.945, 0.6366], ["O", 0.855, 0.6644, 0.7663], ["O", 0.4087, 0.4847, 0.8318], ["O", 0.9037, 0.946, 0.9104], ["Mg", 0.6528, 0.3707, 0.8022], ["Si", 0.6199, 0.6041, 0.5075], ["O", 0.3068, 0.7892, 0.6844], ["O", 0.7675, 0.6245, 0.8327], ["Si", 0.2445, 0.2623, 0.9075], ["O", 0.7908, 0.4365, 0.6531], ["O", 0.6456, 0.1224, 0.6503], ["O", 0.4959, 0.8011, 0.6188], ["Si", 0.4336, 0.9629, 0.517], ["O", 0.5736, 0.8611, 0.8798], ["O", 0.7058, 0.0395, 0.5455], ["O", 0.6231, 0.5325, 0.9665], ["Si", 0.8363, 0.346, 0.6781], ["O", 0.7061, 0.365, 0.5889], ["Si", 0.0483, 0.812, 0.6157], ["O", 0.6729, 0.6286, 0.9], ["O", 0.699, 0.2513, 0.5261], ["Si", 0.3978, 0.5469, 0.7931], ["Si", 0.6374, 0.2909, 0.5615], ["O", 0.7828, 0.3232, 0.8168], ["Si", 0.6519, 0.6367, 0.9452], ["O", 0.037, 0.2785, 0.7551], ["O", 0.3255, 0.6176, 0.5105], ["O", 0.9382, 0.1491, 0.7966], ["Si", 0.5998, 0.825, 0.5397], ["Si", 0.8051, 0.5755, 0.7931], ["O", 0.6509, 0.8566, 0.5792], ["Si", 0.8963, 0.8292, 0.5127], ["O", 0.3849, 0.6638, 0.8055], ["O", 0.2536, 0.0734, 0.7751], ["Si", 0.6045, 0.5237, 0.7429], ["Mg", 0.902, 0.621, 0.6372], ["Si", 0.2746, 0.0461, 0.8854], ["O", 0.4372, 0.641, 0.574], ["Mg", 0.3468, 0.0535, 0.6662], ["O", 0.6626, 0.027, 0.7691], ["O", 0.5974, 0.1857, 0.734], ["O", 0.678, 0.8848, 0.8194], ["O", 0.1933, 0.0176, 0.9183], ["O", 0.9377, 0.9936, 0.6666], ["Si", 0.1062, 0.7242, 0.7461], ["Si", 0.5785, 0.8251, 0.8363], ["Si", 0.7315, 0.468, 0.6127], ["O", 0.9543, 0.5125, 0.5218], ["O", 0.3234, 0.3077, 0.6671], ["O", 0.2644, 0.4741, 0.7023], ["O", 0.2401, 0.2012, 0.5036], ["Si", 0.8745, 0.388, 0.8317], ["O", 0.668, 0.1982, 0.968], ["O", 0.6398, 0.6806, 0.6637], ["Si", 0.8255, 0.024, 0.5555], ["O", 0.1658, 0.33, 0.8857], ["O", 0.218, 0.0182, 0.8453], ["O", 0.4111, 0.4535, 0.9705], ["O", 0.3876, 0.9085, 0.4793], ["Si", 0.904, 0.0684, 0.9201], ["Si", 0.5593, 0.1203, 0.6197], ["O", 0.8869, 0.7462, 0.9159], ["O", 0.8888, 0.8459, 0.7239], ["Si", 0.6913, 0.7078, 0.7035], ["O", 0.4574, 0.6177, 0.6456], ["O", 0.3677, 0.0521, 0.5367], ["O", 0.768, 0.6608, 0.9636], ["O", 0.1721, 0.8315, 0.7383], ["O", 0.2736, 0.8304, 0.8175], ["Si", 0.0762, 0.5235, 0.5325], ["Si", 0.5063, 0.4349, 0.8524], ["O", 0.61, 0.5067, 0.8452], ["O", 0.0091, 0.1338, 0.6193], ["O", 0.4826, 0.8718, 0.5419], ["Si", 0.6643, 0.9321, 0.6929], ["O", 0.0895, 0.0545, 0.4933], ["O", 0.1004, 0.7602, 0.579], ["O", 0.9546, 0.3264, 0.9338], ["O", 0.7265, 0.8621, 0.9327], ["O", 0.5339, 0.3506, 0.5476], ["Si", 0.4232, 0.701, 0.6138], ["O", 0.8481, 0.0373, 0.6007], ["O", 0.8735, 0.2489, 0.6503], ["O", 0.0994, 0.4633, 0.7435], ["Si", 0.5697, 0.5786, 0.6582], ["O", 0.9757, 0.6478, 0.97], ["O", 0.8097, 0.5526, 0.5962], ["Si", 0.2919, 0.8412, 0.7246], ["Si", 0.2297, 0.386, 0.6734], ["O", 0.4475, 0.1628, 0.6385], ["Si", 0.656, 0.0117, 0.5048], ["Si", 0.44, 0.3901, 0.9331], ["O", 0.7031, 0.0721, 0.4704], ["Si", 0.6145, 0.2941, 0.7135], ["O", 0.897, 0.2606, 0.5751], ["O", 0.4795, 0.451, 0.897], ["Si", 0.3008, 0.1542, 0.5424], ["O", 0.5912, 0.7039, 0.837], ["O", 0.64, 0.6474, 0.7373], ["O", 0.5887, 0.1949, 0.5852], ["O", 0.3085, 0.743, 0.6154], ["O", 0.0366, 0.3365, 0.618], ["O", 0.4993, 0.5316, 0.7673], ["O", 0.0176, 0.8129, 0.515], ["O", 0.6215, 0.5148, 0.624], ["O", 0.4752, 0.8473, 0.8139], ["O", 0.5678, 0.9965, 0.7079], ["O", 0.8854, 0.2966, 0.4964], ["Si", 0.9588, 0.02, 0.6223], ["Si", 0.5669, 0.0701, 0.7453], ["Si", 0.6604, 0.6157, 0.8552], ["O", 0.6734, 0.0265, 0.9016], ["O", 0.6602, 0.2181, 0.8914], ["O", 0.2156, 0.8123, 0.5193], ["O", 0.7107, 0.5109, 0.7732], ["O", 0.3771, 0.985, 0.8989], ["Si", 0.5782, 0.8908, 0.614], ["O", 0.7099, 0.0872, 0.8342], ["O", 0.0598, 0.7422, 0.7868], ["Mg", 0.0239, 0.327, 0.8847], ["O", 0.0116, 0.6957, 0.7174], ["O", 0.4306, 0.1043, 0.9563], ["Si", 0.2628, 0.8309, 0.644], ["Si", 0.9585, 0.246, 0.6144], ["O", 0.8863, 0.1083, 0.5297], ["O", 0.8631, 0.9118, 0.5443], ["O", 0.6115, 0.3831, 0.7446], ["Si", 0.6297, 0.9178, 0.9135], ["O", 0.0673, 0.9956, 0.7983], ["O", 0.856, 0.4186, 0.9791], ["O", 0.3181, 0.9622, 0.7196], ["O", 0.3735, 0.7972, 0.7536], ["O", 0.1394, 0.8174, 0.6465], ["Si", 0.4257, 0.9899, 0.9418], ["Si", 0.6575, 0.2747, 0.9321], ["Si", 0.023, 0.2387, 0.7973], ["O", 0.5749, 0.512, 0.6964], ["O", 0.3417, 0.3215, 0.9244], ["O", 0.8482, 0.9732, 0.7986], ["Si", 0.8954, 0.7205, 0.7283], ["O", 0.0095, 0.525, 0.6423], ["O", 0.3595, 0.2502, 0.5602], ["O", 0.1169, 0.0544, 0.9847], ["Si", 0.8506, 0.8534, 0.9337], ["O", 0.6817, 0.827, 0.7151], ["Si", 0.2127, 0.5186, 0.7403], ["O", 0.6536, 0.902, 0.6495], ["O", 0.5066, 0.5445, 0.5118], ["O", 0.5403, 0.3313, 0.8341], ["O", 0.5321, 0.3079, 0.6797], ["O", 0.0196, 0.1142, 0.9194], ["O", 0.8901, 0.4918, 0.8063], ["Si", 0.4041, 0.5698, 0.5393], ["Mg", 0.8306, 0.584, 0.5415], ["O", 0.6578, 0.8844, 0.5047], ["Si", 0.7215, 0.1191, 0.8777], ["O", 0.1294, 0.3276, 0.6914], ["O", 0.1114, 0.6375, 0.5219], ["Si", 0.3735, 0.785, 0.7994], ["O", 0.9308, 0.3759, 0.7053], ["O", 0.7383, 0.2839, 0.6976], ["O", 0.4476, 0.3548, 0.6145], ["O", 0.1912, 0.1157, 0.5591], ["O", 0.9476, 0.029, 0.7378], ["Si", 0.1715, 0.0725, 0.8082], ["O", 0.603, 0.7056, 0.5339], ["O", 0.6295, 0.6451, 0.4648], ["O", 0.7386, 0.3666, 0.9278], ["O", 0.0979, 0.4924, 0.5752]]}, "definitions": "The barrier for holes is the channel's valence edge less the insulator's, and that for electrons is the insulator's conduction edge less the channel's. By our own rule, the glass's valence edge passes over one filled level for every 20 anions, which in oxides usually puts it 0.2 to 0.7 eV under the highest, and with nitrogen can put it further. Its conduction edge passes over up to as many empty levels that are spread over fewer than ten atoms.", "notes_on_the_results": {"caveats": ["The channel has next to no gap in this calculation, and any that the real one has would lower the barrier for electrons."]}, "run_times": ["r²SCAN and HSE06 on the channel's crystal in our DFT code (8 atoms): 59 s on 16 vCPUs (AMD EPYC).", "melt, quench and vibrations of the glass with PET-MAD, 6 runs (116 atoms): 1,085 to 1,237 s each on 4 vCPUs (Intel Xeon).", "r²SCAN relaxation of the glass in our DFT code, 6 runs (116 atoms): 180 to 485 s each on 16 vCPUs (AMD EPYC, Intel Xeon).", "levels of the glass in our DFT code, once with HSE06 and twice with dielectric-dependent PBE0, 6 runs (116 atoms): 208 to 313 s each on 16 vCPUs (AMD EPYC).", "melt and quench of the insulator on the channel with PET-MAD, 10 runs (303 atoms): 1,390 to 2,011 s each on 16 vCPUs (AMD EPYC).", "r²SCAN relaxation of the stack in our DFT code, 10 runs (303 atoms): 459 to 1,261 s each on 16 vCPUs (AMD EPYC, Intel Xeon)."]}